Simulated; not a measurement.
{"formula": "C7H8N2S", "space_group": "P2_1/c", "property": "effective masses", "method": {"name": "r²SCAN+rVV10 without spin–orbit coupling or phonons, as the bare bands' conductivity masses, averaged over each edge's carriers at 300 K", "program": "The DFT code and BoltzTraP2 26.3.1"}, "notes": ["A carrier's mass is the harmonic mean over directions.", "The distance to the next band is the least at one k-point, among the states within 0.1 eV of the edge.", "Coordinates of k are in the reciprocal axes of the conventional cell.", "The remaining notes are on the crystal's structure and ground state.", "In a crystal of molecules, the gap in r²SCAN+rVV10 was typically 35 to 45% narrower than by G₀W₀ in our tests."], "values": {"electron_mass_mₑ": 4.8, "electron_masses_by_direction_mₑ": {"at 4° from [10−1]": 3.1, "along b": 5.7, "at 23° from [101]": 8.3}, "electron_density_of_states_mass_mₑ": 5.0, "effective_density_of_conduction_states_at_300_K_per_cm3": 2.8e+20, "conduction_bottom_at": "zone-boundary point k = (0.5, 0, 0)", "distance_to_the_next_conduction_band_eV": 0.0, "hole_mass_mₑ": 16, "hole_masses_by_direction_mₑ": {"at 6° from the normal to the bc plane": 9.4, "along b": 20, "at 6° from c": 31}, "hole_density_of_states_mass_mₑ": 15, "effective_density_of_valence_states_at_300_K_per_cm3": 1.5e+21, "valence_top_at": "zone-boundary point k = (0.5, 0, 0)", "distance_to_the_next_valence_band_eV": 0.0}, "structure": {"cell": {"a": 6.02, "b": 11.398, "c": 9.87, "beta": 90.68}, "sites": [["C", "4e", 0.0963, 0.0531, 0.316], ["C", "4e", 0.0873, 0.6253, 0.1541], ["C", "4e", 0.151, 0.0566, 0.1815], ["C", "4e", 0.1714, 0.6819, 0.2667], ["C", "4e", 0.3404, 0.1352, 0.7942], ["C", "4e", 0.3575, 0.7378, 0.7762], ["C", "4e", 0.3869, 0.1157, 0.6423], ["H", "4e", 0.1592, 0.636, 0.0546], ["H", "4e", 0.1843, -0.0007, 0.3892], ["H", "4e", 0.1927, 0.1893, 0.8098], ["H", "4e", 0.2802, 0.0083, 0.1311], ["H", "4e", 0.2402, 0.1315, 0.579], ["H", "4e", 0.3196, 0.0528, 0.8494], ["H", "4e", 0.4417, 0.0255, 0.6228], ["H", "4e", 0.4438, 0.7371, 0.5696], ["N", "4e", 0.4341, 0.698, 0.8914], ["N", "4e", 0.4582, 0.6973, 0.6629], ["S", "4e", 0.0221, 0.6466, 0.409]], "relaxed_in": "r²SCAN+rVV10", "starting_structure": "a measured one from the Crystallography Open Database"}, "ground_state": {"method": "r²SCAN+rVV10", "program": "dft", "energy_above_hull_meV_per_atom": 216, "magnetic_order": "none"}, "notes_on_the_results": {"notes": ["Two bands meet at the valence top, to within 5 meV."], "on_the_method": {"known_error": "We have no test on crystals of molecules or on bands as narrow as its electrons' and holes', whose masses depend strongly on the functional, and whose real carriers often hop as small polarons."}}, "run_times": {"this_property": ["r²SCAN+rVV10 single point with band energies, 7 runs (72 atoms, 16 k-points): from 10 s (bands at 5 k-points) to 2.1 min (bands at 320 k-points) on 16 vCPUs (Intel Xeon), summing to 5.9 min.", "BoltzTraP2, band interpolation and Boltzmann transport (72 atoms, 8 bands, 344 irreducible k-points): 12 s on 4 vCPUs (Intel Xeon).", "Together these used 95 vCPU-minutes."]}}